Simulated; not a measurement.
{"formula": "Al3BN4", "space_group": "Cm", "property": "point defect", "of": {"defect": "N vacancy", "site": ["N", "2a", 0.7998, 0, 0.8281]}, "method": {"name": "r²SCAN supercell at one k-point, searched from several starting structures in PBEsol, corrected for its size, and set against HSE06's band edges", "program": "VASP 6.6.1, with our DFT code for the band edges and the permittivity, and pydefect 0.10.1 for the correction", "known_error": "Seven anion vacancies' levels were 0.6 eV from measured ones on average; formation energies were 0.5 eV off for Schottky and Frenkel pairs, nearly all in halides, and a like calculation of neutral oxygen vacancies was 0.8 eV off."}, "notes": ["Only the nearest neighbours are listed, so longer bonds may be left out. An element's sites are numbered in the order in which the structure lists them.", "The remaining notes are on the crystal's structure and ground state.", "The gap in r²SCAN is typically 20 to 30% too narrow, by our tests."], "caution": "Some of these results are doubtful; see the notes after them.", "values": {"stable_charges": null, "transition_levels": null, "formation_energy_with_fermi_level_at_valence_band_top_eV": null, "formation_energy_with_fermi_level_in_mid_gap_eV": null}, "structure": {"cell": {"a": 10.835, "b": 2.993, "c": 5.17, "beta": 117.64}, "sites": [["Al", "2a", 0, 0, 0], ["Al", "2a", 0.2391, 0, 0.5791], ["Al", "2a", 0.4838, 0, 0.4781], ["B", "2a", 0.7332, 0, 0.0493], ["N", "2a", 0.0495, 0, 0.3857], ["N", "2a", 0.2869, 0, 0.2625], ["N", "2a", 0.5668, 0, 0.8904], ["N", "2a", 0.7998, 0, 0.8281]], "relaxed_in": "r²SCAN", "starting_structure": "an ordered model of a disordered alloy, made by putting other elements into a structure from the Materials Project or the Crystallography Open Database and relaxing it with the learned potential PET-OMat"}, "ground_state": {"method": "r²SCAN", "program": "our DFT code", "energy_above_hull_meV_per_atom": 259, "magnetic_order": "none"}, "notes_on_the_results": {"notes": ["By its imaginary polar vibration the perfect crystal would distort at 0 K, and these numbers are for the undistorted form.", "Charges from +3 to −3 were calculated, in a supercell of 96 atoms whose images lie 10.3 Å apart. There, at one mean-value k-point, away from Γ, VASP relaxed 59 defect structures with PBEsol, and then, with r²SCAN, the best at each charge that the defect held. A relaxation stops, often at its first step in the second functional, once it is predicted to gain under 4 meV more in the first or 8 meV in the second, and that gain is counted. One that runs out of steps may have up to 50 meV left. The size correction (after Kumagai and Oba) uses a static permittivity taken as 9 to over 200 by axis. In our DFT code's perturbation theory with r²SCAN a polar vibration is imaginary, at 141i cm⁻¹, so the crystal has no static permittivity of its own, and that vibration is taken as real and very soft. Each of three sites of N had its own search through the charges. The numbers here are for the site N4, on which the defect costs least in PBEsol at a charge of +3. Of the four sites that N has, only three were calculated.", "The band edges are HSE06's, by our DFT code, 5.3 eV apart. Aligned by the mean electrostatic potential, HSE06's valence-band top lies 0.64 eV below r²SCAN's, and its conduction-band bottom 0.12 eV above r²SCAN's, whose gap is 4.53 eV with the supercell's settings. Unless it is said below, a deep level stays put while those edges move, so its depth changes by that edge's shift.", "The defect's levels aren't settled, since the perfect crystal itself gains by the distortion that the defect sets off.", "What follows is what came out all the same, and none of it is settled. Started from the distortion around one of the defect's states, the perfect supercell falls by 0.43 eV in PBEsol, and each state's energy may hold a gain of that kind. As the Fermi level rises through the gap, the defect's charge goes from +3 to +2, then +1, then −3. (+3/+2) lies 2.39 eV above the valence-band top and 2.90 eV below the conduction-band bottom. (+2/+1) lies 2.68 eV above the valence-band top and 2.61 eV below the conduction-band bottom. (+1/−3) lies 3.71 eV above the valence-band top and 1.58 eV below the conduction-band bottom. It takes more than one electron at once (negative U), and there the charge 0 lies 0.99 eV higher, −1 lies 2.28 eV higher and −2 lies 0.49 eV higher.", "At a charge of +3, one N atom nearby moves 1.3 Å, to lie between two empty sites, and then has 1 B at 1.76 Å and 3 Al at 1.79 to 2.23 Å. At a charge of +2, with one unpaired electron and 50% of the atoms' spin on one N and one Al, its nearest B (at first 1.61 Å away) moves about 0.55 Å outwards, and its 3 nearest Al (at first 1.88 to 1.92 Å away) move by up to 0.9 Å outwards and 0.1 Å inwards. At a charge of +1, its nearest B (at first 1.61 Å away) moves about 0.5 Å outwards, and its 3 nearest Al (at first 1.88 to 1.92 Å away) move by up to 0.9 Å outwards and 0.2 Å inwards. At a charge of −3, its nearest B (at first 1.61 Å away) moves about 0.55 Å outwards, and its 3 nearest Al (at first 1.88 to 1.92 Å away) move about 0.05 Å inwards.", "Formation energy, not settled: −0.32 eV with the Fermi level in mid-gap (−8.00 eV at the valence-band top and −3.94 eV at the conduction-band bottom), under the conditions of growth that favour the defect most, with a chemical potential, counted from the element at 0 K, of −2.76 eV for N, in equilibrium with elemental B and solid AlN from the Materials Project. Under the conditions that favour it least, it costs 1.73 eV more. Where the energy is below zero, the defect would form until it had moved the Fermi level. These energies put the crystal 259 meV per atom above its competing phases of other formulas, so it is taken as level with them, which narrows the chemical potentials' range or fixes them.", "At a charge of +1 the defect can capture a hole from the valence-band top, which frees 2.68 eV. Its luminescence isn't settled, since its levels aren't, so these numbers are only for information. The atoms then move, by 1.8 amu^½ Å in mass-weighted distance, and give 1.03 eV to phonons, so the emission peaks at 1.64 eV. Of that relaxation, 0.36 eV is the correction for the cell's size, mostly for the ions' polarisation beyond it. The motion and its forces are only those within the cell. By the forces that set off that motion, the phonons' mean energy is 69 meV, and so the Huang–Rhys factor is 15. That makes the band 0.63 eV wide at half its height in the cold, and 0.68 eV at 300 K. The two states' parabolas cross 0.65 eV up, which is the classical barrier to capture without light. Any error in HSE06's gap passes into these energies.", "The levels on the other sites are only for information, and are from r²SCAN's energies, counted from HSE06's valence-band top. On N2 it costs 0.20 eV more in mid-gap, and has (+3/+1) at 2.10 eV; (+1/−2) at 3.58 eV; (−2/−3) at 4.44 eV, though that isn't settled. On N3 it costs 0.82 eV more in mid-gap, and has (+3/+2) at 1.04 eV; (+2/+1) at 1.29 eV; (+1/0) at 3.17 eV; (0/−2) at 4.05 eV; (−2/−3) at 4.09 eV, though that isn't settled. On N2 and N3 the levels aren't settled, since the perfect crystal itself gains by the distortion that the defect sets off. So a lower state on another site may have been missed."]}, "run_times": {"this_property": ["Our DFT code, r²SCAN single point (8 atoms, 135 k-points): 4 s on 4 vCPUs (AMD EPYC).", "Our DFT code, HSE06 single point with band energies (8 atoms, 80 k-points, bands at 2 k-points): 15 s on 16 vCPUs (AMD EPYC).", "Our DFT code, r²SCAN single point with band energies (8 atoms, 288 k-points, bands at 4 k-points): 5 s on 4 vCPUs (AMD EPYC).", "Our DFT code, r²SCAN DFPT Γ-point phonons, permittivity and Born charges with their ground state (8 atoms, 135 k-points, 135-point k-mesh for the density and further k-points of its own for the field's response): 9 s on 16 vCPUs (Intel Xeon).", "pydefect, finite-size charge corrections, 72 runs: 3 to 6 s each on 4 vCPUs, summing to 5.0 min.", "Its runs, timed or not, include those on the perfect crystal, and any on an element, but not those behind its hull of competing phases."]}}